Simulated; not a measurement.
{"step": "CH3C(CH3)O* + O* → CH3C(CH2)O* + OH*", "face": "Cu(111)", "about": "Part of a network of reactions for the thermal atomic layer deposition of Cu on itself. The slab was cut from the crystal at rev-vdW-DF2's lattice (a = 3.608 Å), and is 6.2 Å thick, with its lowest 50% of atoms held. In rev-vdW-DF2's tests of this slab with Cl, CO and an adatom, a finer k-mesh than the energies' moved an energy of adsorption by up to 0.02 eV (1.4%), a wider cell (where the site was the same) by 0.03 eV (2.2%), and more held layers by 0.04 eV (3.0%), where the percentages are of those energies' mean size.", "method": "Plane-wave PAW DFT in our DFT code. rev-vdW-DF2 made the structures and vibrations, from starts that learned potentials proposed, and r²SCAN+rVV10, optB88-vdW and RPBE are single points on those structures. optB88-vdW is close kin to rev-vdW-DF2, so their agreement shows little, and RPBE has no dispersion, so it binds large fragments too weakly. A star marks what is adsorbed. Each fragment is alone in its cell on a clean face, where a film that grows is crowded and rough. Energies are electronic, with no zero-point energy unless they say so. The slab is Cu64, with its lowest 32 atoms held, in a cell of 0.90 nm² by 25 Å, with a dipole correction. Its k-mesh is 2×2 shifted for structures and 4×4 shifted for energies, which are extrapolated from a Gaussian smearing of 0.2 eV. Each energy had a search for lower electronic states. rev-vdW-DF2's also tested for a magnet, and the other methods have spin only where it found one. Wavenumbers are with the slab held still, so by the reduced mass the stretch of a bond to one of its atoms is too low, by up to about half where that atom is much the lighter. Reactants and products are each at their lowest found, and apart, from runs that aren't among those timed here. Atoms count as bonded within 1.22 times the sum of their covalent radii plus 0.1 Å, and hollows of different stacking aren't told apart.", "search": "The learned potential PET-MAD began 18 scans and 40 guesses with the bonds half made, and refined the lowest, which it also tried at 24 other places. Another learned potential climbed from 32 copies of the lowest tops. DFT tried 3 of the lowest paths, and a lower one may exist. Moves between sites and conformers are taken to be faster than the step. One calculator jumped between all these structures, which is the likely cause of any warning on its trajectory's energy.", "known_errors": ["Against 15 barriers of small molecules on Ru, Rh, Ir and NiAl, derived from measurements (three are those of functionals that match molecular beams, one of them RPBE), the mean absolute error was 0.41 eV (46% of the mean size) in rev-vdW-DF2, 0.50 (55%) in r²SCAN+rVV10, 0.35 (39%) in optB88-vdW and 0.16 (18%) in RPBE. On average rev-vdW-DF2 put the 7 from the gas 0.56 eV (77%) too low, the 5 splittings on the surface 0.29 eV (31%) too low and the 3 recombinations 0.28 eV (22%) too high. In rev-vdW-DF2, 29 differences between them of over 0.2 eV (0.87 on average) were 58% off, and 86% had the right sign. So rev-vdW-DF2 missed our pass mark (0.2 eV and 25%, with differences under 50% off and 85% right in sign). RPBE met it. Trends between faces are barely tested. No measured case had a halogen, a precursor or a large ligand, or was on Mo or a silicide.", "A random 162 steps were searched again on PET-MAD alone, about three times as hard and from another seed. In rev-vdW-DF2 its top was over 0.1 eV lower (about 14% of a typical barrier) in 24, and that much higher in 11. Only 10 of the lower ones were converged saddles that lead to the products, and those were at most 0.5 eV lower.", "As a test of the program alone, VASP made r²SCAN+rVV10 single points on the same structures for 1099 steps of smaller fragments without spin. Its barriers differed from our DFT code's by a mean 0.004 eV (0.6% of their mean size), and by at most 0.03."], "outcome": "The top is a saddle that was converged on DFT's forces, with a negative curvature along its mode. DFT relaxations from its two sides gave the structures before and after it. Those could stop at 0.05 eV/Å, so either may be a shelf and no true minimum.", "top_above_the_reactants_eV": {"rev-vdW-DF2": 0.1, "r²SCAN+rVV10": 0.03, "optB88-vdW": 0.13, "RPBE": 0.44, "range": "0.41 eV, 234% of their mean size (0.10 eV without RPBE)"}, "reaction_energy_eV": {"rev-vdW-DF2": -0.28, "r²SCAN+rVV10": -0.54, "optB88-vdW": -0.22, "RPBE": 0.26, "range": "0.80 eV, 246% of their mean size (0.32 eV without RPBE)", "signs": "differ, but only by RPBE's"}, "rates": {"about": "By transition-state theory, at kT/h over the highest in free energy of the top and the two sides, with no tunnelling, diffusion or count of equivalent paths. Where two fragments meet, a constant is per site, and is to be multiplied by both coverages. The adsorbate's atoms vibrate harmonically on a rigid slab, with imaginary modes and those under 50 cm⁻¹ raised to that, which understates the entropy of what is loosely bound.", "°C": [200, 300, 400], "forward": {"rev-vdW-DF2_zero_point_change_to_the_top_eV": -0.12, "rev-vdW-DF2_prefactor_over_the_top_at_300_°C_per_s": "3.4e+11", "log10_rate_constant_per_s": {"rev-vdW-DF2": [11.8, 11.7, 11.7], "r²SCAN+rVV10": [12.5, 12.3, 12.2], "optB88-vdW": [11.5, 11.5, 11.5], "RPBE": [8.1, 8.7, 9.1], "range": [4.4, 3.6, 3.1], "range_without_RPBE": [1.0, 0.8, 0.7]}}, "backward": {"rev-vdW-DF2_zero_point_change_to_the_top_eV": -0.09, "rev-vdW-DF2_prefactor_over_the_top_at_300_°C_per_s": "5.3e+12", "log10_rate_constant_per_s": {"rev-vdW-DF2": [9.7, 10.2, 10.6], "r²SCAN+rVV10": [7.6, 8.5, 9.1], "optB88-vdW": [10.0, 10.5, 10.8], "RPBE": [11.8, 11.9, 12.0], "range": [4.2, 3.4, 2.9], "range_without_RPBE": [2.4, 2.0, 1.7]}}}, "in_rev-vdW-DF2": {"apart": {"CH3C(CH3)O*": "O to 1 Cu", "O*": "O to 3 Cu", "CH3C(CH2)O*": "C to 1 Cu (×2); O to 2 Cu", "OH*": "O to 3 Cu"}, "along_the_path": {"before": {"eV_against_the_top_on_the_structures_mesh": -0.32, "parting_C6–H9_Å": 1.1, "forming_H9–O11_Å": 2.73, "bonded": "O to 1 Cu; O to 3 Cu"}, "top": {"eV_against_the_top_on_the_structures_mesh": 0.0, "parting_C6–H9_Å": 1.34, "forming_H9–O11_Å": 1.28, "bonded": "O to 2 Cu; O to 3 Cu"}, "after": {"eV_against_the_top_on_the_structures_mesh": -0.29, "parting_C6–H9_Å": 2.15, "forming_H9–O11_Å": 0.99, "bonded": "O to 2 Cu; O to 3 Cu"}}, "at_the_top": {"bonds_to_the_slab_Å": {"O10–Cu(s)": [2.12, 2.14], "O11–Cu(s)": [1.95, 1.95, 1.96]}, "own_bonds_Å": {"C1–C5": 1.5, "C5–C6": 1.41, "C6–H9": 1.34, "C5–O10": 1.29}, "bader_charge_e": -1.07, "bader_charges_e": {"C1": 0.0, "C5": 0.73, "C6": -0.16, "O10": -1.16, "O11": -1.04}, "work_function_eV": {"clean": 5.02, "with_it": 4.25}, "d_band_centre_of_the_bonded_atoms_when_clean_eV": -2.44, "largest_move_of_a_slab_atom_Å": 0.13, "wavenumbers_cm-1": "1089i 48 78 112 126 140 184 246 311 350 428 529 547 587 670 842 872 967 1012 1038 1228 1295 1316 1338 1396 1411 1425 1506 2897 2988 3007 3051 3105", "structure_Å": "C1 0.00 0.00 3.38; H2 -1.10 0.06 3.46; H3 0.46 0.18 4.36; H4 0.31 0.80 2.69; C5 0.40 -1.32 2.80; C6 1.52 -2.04 3.27; H7 1.55 -3.10 3.01; H8 1.89 -1.79 4.27; H9 2.38 -1.60 2.35; O10 -0.22 -1.69 1.73; O11 2.97 -1.36 1.23; Cu(s) 0.39 -2.88 0.06; Cu(s) -0.88 -0.57 0.05; Cu(s) 2.98 -2.90 0.04; Cu(s) 1.70 -0.53 0.00; Cu(s) 4.33 -0.55 0.09"}}, "notes_on_the_results": {"doubts": ["The minimum just before the top, with the reactants side by side, lies 0.19 eV below them apart, so the barrier from there is that much higher."]}, "run_times": ["a search for a fragment's poses with the learned potential PET-MAD (74 atoms): 477 s on 16 vCPUs (AMD EPYC).", "a search for a step's saddles with the learned potential PET-MAD (75 atoms): 548 s on 16 vCPUs (Intel Xeon).", "rev-vdW-DF2 search for a saddle and its ends in our DFT code, with the learned potential PET-MAD choosing the steps (75 atoms): 2,053 s on 16 vCPUs (Intel Xeon).", "rev-vdW-DF2 relaxation of a slab in our DFT code (64 atoms): 33 s on 16 vCPUs (AMD EPYC).", "rev-vdW-DF2 single point on a slab in our DFT code, with a search for lower electronic states, 3 runs (64 to 75 atoms): 22 to 636 s each on 16 vCPUs (AMD EPYC, Intel Xeon).", "r²SCAN+rVV10 single point on a slab in our DFT code, with a search for lower electronic states, 2 runs (64 to 75 atoms): 210 to 358 s each on 16 vCPUs (AMD EPYC).", "optB88-vdW single point on a slab in our DFT code, with a search for lower electronic states, 2 runs (64 to 75 atoms): 68 to 73 s each on 16 vCPUs (AMD EPYC, Intel Xeon).", "RPBE single point on a slab in our DFT code, with a search for lower electronic states, 2 runs (64 to 75 atoms): 50 to 99 s each on 16 vCPUs (AMD EPYC).", "searches for saddles and their ends with a learned potential, and not DFT (75 atoms): 18 s on one shared H100.", "rev-vdW-DF2 force constants of an adsorbate by finite differences in our DFT code, 2 runs (75 atoms): 498 to 619 s each on 16 vCPUs (AMD EPYC)."]}